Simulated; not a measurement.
{"formula": "TmCuS2", "space_group": "Pnma", "property": "lattice thermal conductivity", "of": {"temperature_K": 300}, "method": {"name": "the phonons' Boltzmann equation with three-phonon, four-phonon and isotope scattering, and wave-like tunnelling between branches, on forces from r²SCAN", "program": "Our DFT code, phono3py 4.13 and FourPhonon 1.3, with our own scripts for the force constants", "known_error": "In our test of r²SCAN near 300 K on 7 crystals with such strongly damped phonons, it was typically a factor of 1.4 from the measured value, and mostly too low."}, "notes": ["The conductivity is a mean over directions, for the perfect lattice as it is at 0 K, whether or not that survives to this temperature.", "The force constants were fitted to the forces in 86 randomly displaced supercells, with Born charges found by perturbation theory in our DFT code with r²SCAN.", "The strongest bonds set the cubic forces' share, which says little of a loosely held atom.", "The carriers' medians are weighted by the heat that each mode carries, and that of the free path needn't be the product of the other two. These medians follow whichever modes still carry the heat, so more scattering can raise them.", "Branches are counted from the lowest at each wavevector.", "The phonons' mesh has 585 wavevectors, and a listed mode's share of the heat is that of all its equivalent wavevectors together. The modes nearest Γ also stand for the longer waves that the mesh misses, so their shares, and those of the lowest frequencies, depend on the mesh. The four-phonon rates are sampled at random, so the lifetime and share of a mode that is scattered mostly that way can be far off.", "Tunnelling between branches is in the conductivity, and is left out of the shares of the heat and of the medians.", "The 4f levels of Tm, which scatter phonons and hold heat in a real crystal, are left out.", "Wavevectors q are in the reciprocal axes of the conventional cell.", "Our tests of these vibrations against measurement had no crystal with a partly filled 4f shell in the core.", "The remaining notes are on the crystal's structure and ground state.", "Tm is calculated as trivalent, with its 4f electrons held in the core, so their moment and levels are left out. Its PAW file is pslibrary's, regenerated with an added f projector that was set by agreement with VASP.", "Tm's empty 4f level may really lie below the conduction band, and narrow the gap.", "r²SCAN puts Cu's and Ag's filled d levels too high, so such a compound's gap is typically 0.6 to 1.1 eV too narrow, and can close."], "caution": "Some of these results are doubtful; see the notes after them.", "values": {"conductivity_W_per_m_K": 2.1, "conductivity_by_axis_W_per_m_K": {"a": 2.0, "b": 2.6, "c": 1.9}, "isotopically_pure_conductivity_W_per_m_K": 2.1, "conductivity_in_100_nm_grains_W_per_m_K": 1.5, "conductivity_by_axis_within_one_100_nm_grain_W_per_m_K": {"a": 1.2, "b": 1.9, "c": 1.3}, "frequency_below_which_heat_is_carried_in_100_nm_grains_cm-1": {"50%": 46, "90%": 125}, "percent_of_heat_by_the_lowest_three_branches_in_100_nm_grains": 57, "lattice_thermal_diffusivity_mm2_per_s": 1.1, "isochoric_heat_capacity_MJ_per_m3_K": 1.93, "heat_carriers": {"median_free_path_nm": 39, "median_speed_km_per_s": 2.1, "median_lifetime_ps": 14, "percent_of_heat_capacity_that_carries_half_the_heat": 0.53}, "frequency_below_which_heat_is_carried_cm-1": {"50%": 37, "90%": 98}, "percent_of_heat_by_frequency_cm-1": {"0 to 20": 13, "20 to 40": 43, "40 to 60": 24, "60 to 80": 8, "80 to 100": 1, "100 to 120": 3, "120 to 140": 2, "over 140": 5}, "percent_of_heat_by_branch": {"1": 20, "2": 26, "3": 20, "4": 10, "5": 8, "6": 1, "7 to 48": 15}, "modes_that_carry_the_most_heat": [{"branch": 3, "at": "q = (1/5, 0, 0)", "equivalent_wavevectors": 2, "frequency_cm-1": 22, "speed_km_per_s": 4.3, "lifetime_ps": 62, "percent_of_heat": 3.9}, {"branch": 3, "at": "q = (0, 0, 1/9)", "equivalent_wavevectors": 2, "frequency_cm-1": 28, "speed_km_per_s": 4.7, "lifetime_ps": 36, "percent_of_heat": 3.4}, {"branch": 1, "at": "q = (1/5, 0, 0)", "equivalent_wavevectors": 2, "frequency_cm-1": 11, "speed_km_per_s": 2.1, "lifetime_ps": 230, "percent_of_heat": 3.4}, {"branch": 4, "at": "q = (1/5, 0, 1/9)", "equivalent_wavevectors": 4, "frequency_cm-1": 37, "speed_km_per_s": 4.5, "lifetime_ps": 24, "percent_of_heat": 3.3}, {"branch": 2, "at": "q = (0, 1/13, 0)", "equivalent_wavevectors": 2, "frequency_cm-1": 15, "speed_km_per_s": 2.2, "lifetime_ps": 120, "percent_of_heat": 3.0}, {"branch": 3, "at": "q = (1/5, 1/13, 0)", "equivalent_wavevectors": 4, "frequency_cm-1": 36, "speed_km_per_s": 4.1, "lifetime_ps": 20, "percent_of_heat": 2.5}, {"branch": 3, "at": "q = (0, 1/13, 0)", "equivalent_wavevectors": 2, "frequency_cm-1": 31, "speed_km_per_s": 4.5, "lifetime_ps": 24, "percent_of_heat": 2.4}, {"branch": 2, "at": "q = (1/5, 1/13, 0)", "equivalent_wavevectors": 4, "frequency_cm-1": 20, "speed_km_per_s": 2.4, "lifetime_ps": 54, "percent_of_heat": 2.3}], "heat_capacity_weighted_anharmonic_linewidth_percent_of_frequency": 4.5, "that_linewidth_without_four_phonon_scattering_percent": 2.8, "cubic_forces_at_classical_thermal_displacements_percent_of_harmonic": 22, "four_phonon_percent_of_heat_carrying_phonons_scattering": 19, "tunnelling_percent_of_conductivity": 9}, "structure": {"cell": {"a": 13.209, "b": 3.896, "c": 6.201}, "sites": [["Tm", "4c", 0.1341, 0.25, -0.0004], ["Cu", "4c", 0.455, 0.25, 0.1201], ["S", "4c", 0.2948, 0.25, 0.2607], ["S", "4c", 0.4601, 0.25, 0.7425]], "relaxed_in": "r²SCAN", "starting_structure": "a measured one from the Crystallography Open Database"}, "ground_state": {"method": "r²SCAN", "program": "our DFT code", "energy_above_hull_meV_per_atom": 0, "magnetic_order_without_4f_moments": "none"}, "notes_on_the_results": {"notes": ["The conductivity would be 32% higher without four-phonon scattering, and 1% lower in the relaxation-time approximation.", "Our own correction for the longest sound waves, which phono3py's mesh samples poorly, gives 13% of the conductivity.", "The grains' walls are taken to scatter every phonon. The conductivity in grains includes 0.19 W/(m K) of tunnelling, which was calculated again with the walls' scattering added to the modes' widths. The values by axis within one grain include tunnelling.", "Tunnelling isn't calculated again for the mean values without four-phonon scattering and with one isotope of each element, but is held at 0.19 W/(m K).", "By the fitted force constants, the lowest optical mode at Γ is 37 cm⁻¹, moving the atoms mostly along b, with 52% of its kinetic energy on Tm, 31% on Cu and 17% on S; and the lowest mode of the waves that double the cell, at q = (1/2, 0, 0), is 25 cm⁻¹, moving the atoms mostly along b, with 56% of its kinetic energy on Tm, 24% on Cu and 19% on S. Under 40 cm⁻¹ the fit can be off by tens of cm⁻¹, and can hide a weak instability. A mode can be low because its atoms are heavy, so these shares needn't show which atom is held most loosely.", "At 300 K its phonons are strongly damped. Heat then also shifts their frequencies, which is left out, and can change the value by a third or more.", "A separate calculation of its harmonic spectrum, by frozen waves, found no imaginary mode at its own wavevectors."]}, "run_times": {"this_property": ["Drawing of randomly displaced supercells: 2 s on 4 vCPUs (AMD EPYC).", "Our DFT code, r²SCAN single point, 90 runs: from 14 s (64 atoms, 5 k-points) to 65 s (80 atoms, 16 k-points) on 16 vCPUs (AMD EPYC), summing to 40 min.", "Our DFT code, r²SCAN DFPT permittivity and Born charges with their ground state (16 atoms, 48 k-points, 384-point k-mesh for the field's response in a reduced basis): 3.5 min on 16 vCPUs (AMD EPYC).", "phono3py and FourPhonon, phonon Boltzmann transport with three-phonon scattering and randomly sampled four-phonon processes, after a fit of force constants to given forces (16 atoms, 585 three-phonon q-points): 4.0 min on 16 vCPUs (AMD EPYC).", "Together these used 13 vCPU-hours."]}}